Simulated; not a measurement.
{"formula": "Cs2MnPo2", "space_group": "Ibam", "property": "altermagnetism and spin splitting", "method": {"name": "r²SCAN+rVV10", "program": "dft", "known_error": "Its classing of a given order agreed with a second analysis for all 137 antiferromagnets in our tests, so it is as sure as the calculated order and structure."}, "notes": ["The values leave out spin–orbit coupling.", "The remaining notes are on the crystal's structure and ground state.", "Nearly all the compounds of Po from which the hull is built are copies of like elements' compounds, so a missing competing phase is likelier than usual.", "Without spin–orbit coupling, the gap in r²SCAN+rVV10 of a compound of Pb, Bi or Po can be far wider than the real one, as it is in PbTe and Bi₂Te₃.", "With spin–orbit coupling a gap in r²SCAN+rVV10 is usually too narrow, so it needn't be nearer the real one than the gap without.", "r²SCAN+rVV10 can choose the wrong magnetic order, or give one to a crystal that really has none."], "structure": {"cell": {"a": 8.06, "b": 15.543, "c": 7.279}, "sites": [["Cs", "8j", 0.1717, 0.3557, 0], ["Mn", "4a", 0, 0, 0.25], ["Po", "8j", 0.1848, 0.1025, 0]], "relaxed_in": "r²SCAN+rVV10", "starting_structure": "a guess, made by putting other elements into another crystal's structure, with its cell estimated from like compounds, by learned potentials and a fit to DFT's volumes"}, "values": {"is_altermagnet": false, "largest_spin_moment_within_a_sphere_μB": 4.4}, "ground_state": {"method": "r²SCAN+rVV10", "program": "dft", "energy_above_hull_meV_per_atom": 0, "magnetic_order": "antiferromagnetic"}, "notes_on_the_results": {"notes": ["In the calculated order, spins are opposed in all of the Mn–Mn pairs at 3.64 Å. The real crystal's pattern can be another.", "It isn't an altermagnet, since an inversion takes one spin's atoms to the other's, which makes the two spins' bands the same at every k-point. None of the orders that were searched is one."]}}